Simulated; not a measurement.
{"formula": "Na2Ca2ReO6", "space_group": "C2/m", "property": "relaxed structure and formation energy", "method": {"name": "r²SCAN", "program": "dft", "known_error": "On oxides and halides in our tests, it missed measured formation enthalpies by 0.07 eV per atom and volumes by 1% on average. Its competing phases and elements may have used any of our builds. Put on one zero, their energies agreed within 0.13 meV per atom in nine of ten, but about one magnetic run in fifty ended in another state."}, "notes": ["A learned potential took the relaxation's first steps, and DFT finished it. No distortion of lower symmetry was looked for, except any that an order of spins or orbitals brings, so the crystal may be unstable against one.", "The values with spin–orbit coupling rest on a further run, with no atom moved and the spins started along c. All the others leave it out.", "The hull is built from a list of measured and predicted phases of these elements, in the same method. Most of those were relaxed by a learned potential and then loosely by DFT, which in a few left the potential's cell as it was.", "In our tests the cohesive energies of 22 transition metals missed by 0.4 eV per atom on average, and a compound carries its elements' errors in proportion.", "A label such as O1 counts that element's sites, in the structure's order.", "The formation energy is relative to bcc Na, fcc Ca, hcp Re and O₂ molecules.", "Our list of phases has no other structure of this formula, so none was compared.", "Its gap is called direct or indirect in the zone of the magnetic cell, which is twice as large as the crystal's primitive cell and folds its bands.", "The magnetic orders were compared without spin–orbit coupling, which is strong on Re, and can change which is lowest.", "r²SCAN can choose the wrong magnetic order, or give one to a crystal that really has none."], "caution": "Some of these results are doubtful; see the notes after them.", "structure": {"cell": {"a": 5.786, "b": 9.678, "c": 5.787, "beta": 107.55}, "sites": [["Na", "4g", 0, 0.1552, 0], ["Ca", "4h", 0, 0.3387, 0.5], ["Re", "2c", 0, 0, 0.5], ["O", "4i", 0.2174, 0, 0.2988], ["O", "8j", 0.1938, 0.1452, 0.6934]], "relaxed_in": "r²SCAN", "before_relaxation": {"source": "a calculated one from the Alexandria database", "space_group": "C2/m", "cell": {"a": 5.837, "b": 9.774, "c": 5.882, "beta": 107.31}, "sites": [["Na", "4g", 0, 0.155, 0], ["Ca", "4h", 0, 0.3379, 0.5], ["Re", "2c", 0, 0, 0.5], ["O", "4i", 0.2192, 0, 0.3002], ["O", "8j", 0.1952, 0.1448, 0.6942]]}}, "values": {"formation_energy_eV_per_atom": -2.334, "energy_above_hull_meV_per_atom": 82, "cohesive_energy_eV_per_atom": 5.14, "band_gap_eV": 0.29, "gap_is_direct": false, "least_direct_gap_eV": 0.32, "density_g_per_cm3": 4.39, "volume_Å3_per_atom": 14.04, "magnetic_order": "antiferromagnetic", "kind_of_order_is_decided_in_this_method": true, "net_moment_μB_per_formula_unit": 0.0, "formation_energy_with_spin_orbit_eV_per_atom": -2.332, "band_gap_with_spin_orbit_eV": 0.27, "dimensions_of_bonding": 3, "is_polar": false, "nearest_neighbours_Å": {"Re–O": 1.93, "Ca–O": 2.29, "Na–O": 2.35}, "neighbours": {"Na": "6 O (2 at 2.35, 2 at 2.37 and 2 at 2.85 Å) [NaO₆ octahedron, uneven bonds, angles 72 to 105°]", "Ca": "6 O (2 at 2.29, 2 at 2.31 and 2 at 2.37 Å) [CaO₆ octahedron, angles 71 to 104°]", "Re": "6 O (4 at 1.93 and 2 at 1.95 Å) [ReO₆ octahedron, angles 87 to 93°]", "O1": "1 Re at 1.95 Å, 2 Ca at 2.31 Å and 2 Na at 2.35 Å", "O2": "1 Re at 1.93 Å, 2 Ca at 2.29 and 2.37 Å and 2 Na at 2.37 and 2.85 Å"}, "shortest_distances_of_other_pairs_Å": {"Na–Na": 3.0, "Ca–Ca": 3.12, "Na–Re": 3.26, "Ca–Re": 3.28, "Na–Ca": 3.4}, "lowest_mixture_of_other_formulas": [{"formula": "NaCa2ReO6", "space_group": "P2_1/c", "share_of_atoms": 0.455, "formation_energy_eV_per_atom": -2.524, "structure_is_from": "Alexandria"}, {"formula": "CaO", "space_group": "Fm-3m", "share_of_atoms": 0.182, "formation_energy_eV_per_atom": -3.219, "structure_is_from": "the Materials Project"}, {"formula": "Na2ReO3", "space_group": "P6_3/mcm", "share_of_atoms": 0.182, "formation_energy_eV_per_atom": -1.847, "structure_is_from": "the Materials Project"}, {"formula": "Na5ReO6", "space_group": "C2/m", "share_of_atoms": 0.182, "formation_energy_eV_per_atom": -1.912, "structure_is_from": "the Materials Project"}], "energy_above_that_mixture_meV_per_atom": 82}, "notes_on_the_results": {"notes": ["Through its 6 O, Na shares edges with 3 Na, 4 Ca and 2 Re, and corners with 4 Ca and 2 Re. Through its 6 O, Ca shares edges with 4 Na, 3 Ca and 3 Re, and corners with 4 Na. Through its 6 O, Re shares edges with 4 Na and 6 Ca, and corners with 4 Na.", "Spin–orbit coupling changes the gap by at most a third, and on average narrows the direct gaps by under a third of the least one, so the bands are taken not to be inverted by it.", "Without a U, the gap in r²SCAN of a compound with moments on an open d shell can be several times too narrow."]}, "run_times": {"relaxation_and_ground_state": ["The learned potential PET-MAD, first guess at the structure, which DFT may not use (11 atoms): 16 s on 4 vCPUs (AMD EPYC).", "r²SCAN single point, 7 runs (11 atoms): from 13 s (5×5×5 k-mesh, light settings) to 27 s (63 k-points, spin-polarised) on 4 vCPUs (Intel Xeon), summing to 2.4 min.", "r²SCAN single point, 9 runs (spin-polarised): from 8 s (11 atoms, 180 k-points, light settings) to 22 s (22 atoms, 147 k-points) on 16 vCPUs (Intel Xeon), summing to 2.0 min.", "r²SCAN relaxation (11 atoms, 5×5×5 k-mesh, spin-polarised, 5 steps): 21 s on 16 vCPUs (Intel Xeon).", "r²SCAN single point with band energies, 4 runs (22 atoms, spin-polarised): from 14 s (45 k-points, bands at 13 k-points) to 63 s (147 k-points, bands at 133 k-points) on 16 vCPUs (Intel Xeon), summing to 2.3 min.", "r²SCAN+SOC single point with band energies, 2 runs (22 atoms, 45 k-points): 39 s (bands at 13 k-points) and 80 s (with a search for the band edges over many further k-points) on 16 vCPUs (Intel Xeon).", "Together these used 1.9 vCPU-hours."]}}